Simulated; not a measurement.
{"series": "Wet etching by NH₃, with 3 further water molecules: M(OH)₂ with two M′H₃ groups, one of which leaves", "what_changes": "the elements M and M′", "about": "These values are gathered from the members' own records, and the series may have further members that aren't given here. A pair of members is compared in the methods that have both. The methods disagree on it if two put it in opposite orders, each by more than any stated margin, and it's otherwise too close to tell if one is within that margin. Signs are counted likewise. A percentage is null where the mean size is within the margin. Agreement between methods doesn't show that they're right.", "quantities": [{"quantity": "the free-energy barrier at 25 °C, in kJ/mol, as the largest rise from the separate reactants, their complex or an intermediate", "methods_and_checks": ["Each cluster is a free molecule, whose name gives the bond that breaks after a dash, or as atoms 1 and 2 of its SMILES, and one step's rate isn't a film's etch rate. The functionals' values are def2-TZVPD single points by PySCF 2.15.1, in SMD water unless another continuum is named, on B3LYP-D4's structures, which a learned potential proposed, and with B3LYP-D4's vibrations. Any CCSD(T) is Psi4 1.11's DLPNO, with MP2's correction to the basis limit and ωB97M-V's solvation. The separate reactants are the cluster alone, and the etchant with its waters, each at 1 mol/L but for water, which is pure. Every method's barrier is along the path whose top is the lowest found by ωB97M-V, though it may start from a minimum beside that path, and every method's highest free energy is on that same path, which needn't be the lowest by the other methods. These calculations missed their check against measurements. ωB97M-V's barriers are 13 kJ/mol (17%) off on average for molecules in water, and order 49 of 53 clearly different pairs rightly, but its differences are about as far off as the measured ones are large. Against films' etch rates it's 27 kJ/mol (30%) off for Si, Ge and their compounds, and 44 (54%) too low for metals' oxides. It orders only 24 of 35 clear pairs of films rightly, and wrongly makes nitride faster than silica in dilute HF, and Ge slower than Si in H₂O₂."], "members": [{"member": "Si(SiH₃)(OH)₂–SiH₃", "note": "Associative.", "ωB97M-V": 89.8, "PBE0-D3(BJ)": 88.8, "r²SCAN-D4": 89.6, "LC-ωPBE-D3(BJ)": 103.9, "CCSD(T)": 101.3, "ωB97M-V in C-PCM": 93.5}, {"member": "Si(GeH₃)(OH)₂–GeH₃", "note": "Associative. Its record lists a doubt.", "ωB97M-V": 74.4, "PBE0-D3(BJ)": 71.2, "r²SCAN-D4": 68.3, "LC-ωPBE-D3(BJ)": 86.8, "ωB97M-V in C-PCM": 71.0}, {"member": "Ge(SiH₃)(OH)₂–SiH₃", "note": "Direct.", "ωB97M-V": 141.0, "PBE0-D3(BJ)": 136.2, "r²SCAN-D4": 137.0, "LC-ωPBE-D3(BJ)": 151.6, "ωB97M-V in C-PCM": 145.2}, {"member": "Ge(GeH₃)(OH)₂–GeH₃", "note": "Direct.", "ωB97M-V": 131.7, "PBE0-D3(BJ)": 122.7, "r²SCAN-D4": 117.5, "LC-ωPBE-D3(BJ)": 135.7, "ωB97M-V in C-PCM": 135.1}], "agreement": {"margin": 4.0, "all methods": {"on_each_member's_sign": {"agree": 4, "disagree": 0}, "on_each_pair's_order": {"agree": 6, "disagree": 0}}, "PBE0-D3(BJ) against ωB97M-V": {"on_each_member's_sign": {"agree": 4, "disagree": 0}, "on_each_pair's_order": {"agree": 6, "disagree": 0}, "mean_difference": -4.5, "mean_absolute_difference_as_percent_of_the_mean_size": 4.1, "mean_absolute_difference_in_changes_between_members_as_percent_of_their_mean_size": 10.6}, "r²SCAN-D4 against ωB97M-V": {"on_each_member's_sign": {"agree": 4, "disagree": 0}, "on_each_pair's_order": {"agree": 6, "disagree": 0}, "mean_difference": -6.12, "mean_absolute_difference_as_percent_of_the_mean_size": 5.6, "mean_absolute_difference_in_changes_between_members_as_percent_of_their_mean_size": 18.2}, "LC-ωPBE-D3(BJ) against ωB97M-V": {"on_each_member's_sign": {"agree": 4, "disagree": 0}, "on_each_pair's_order": {"agree": 6, "disagree": 0}, "mean_difference": 10.3, "mean_absolute_difference_as_percent_of_the_mean_size": 9.4, "mean_absolute_difference_in_changes_between_members_as_percent_of_their_mean_size": 13.3}, "ωB97M-V in C-PCM against ωB97M-V": {"on_each_member's_sign": {"agree": 4, "disagree": 0}, "on_each_pair's_order": {"agree": 6, "disagree": 0}, "mean_difference": 1.97, "mean_absolute_difference_as_percent_of_the_mean_size": 3.4, "mean_absolute_difference_in_changes_between_members_as_percent_of_their_mean_size": 9.6}}}, {"quantity": "the path's highest free energy above the separate reactants at 25 °C, in kJ/mol", "methods_and_checks": ["Each cluster is a free molecule, whose name gives the bond that breaks after a dash, or as atoms 1 and 2 of its SMILES, and one step's rate isn't a film's etch rate. The functionals' values are def2-TZVPD single points by PySCF 2.15.1, in SMD water unless another continuum is named, on B3LYP-D4's structures, which a learned potential proposed, and with B3LYP-D4's vibrations. Any CCSD(T) is Psi4 1.11's DLPNO, with MP2's correction to the basis limit and ωB97M-V's solvation. The separate reactants are the cluster alone, and the etchant with its waters, each at 1 mol/L but for water, which is pure. Every method's barrier is along the path whose top is the lowest found by ωB97M-V, though it may start from a minimum beside that path, and every method's highest free energy is on that same path, which needn't be the lowest by the other methods. These calculations missed their check against measurements. ωB97M-V's barriers are 13 kJ/mol (17%) off on average for molecules in water, and order 49 of 53 clearly different pairs rightly, but its differences are about as far off as the measured ones are large. Against films' etch rates it's 27 kJ/mol (30%) off for Si, Ge and their compounds, and 44 (54%) too low for metals' oxides. It orders only 24 of 35 clear pairs of films rightly, and wrongly makes nitride faster than silica in dilute HF, and Ge slower than Si in H₂O₂."], "members": [{"member": "Si(SiH₃)(OH)₂–SiH₃", "ωB97M-V": 89.8, "PBE0-D3(BJ)": 88.8, "r²SCAN-D4": 89.6, "LC-ωPBE-D3(BJ)": 103.9, "CCSD(T)": 101.3, "ωB97M-V in C-PCM": 93.5}, {"member": "Si(GeH₃)(OH)₂–GeH₃", "ωB97M-V": 74.4, "PBE0-D3(BJ)": 71.2, "r²SCAN-D4": 68.3, "LC-ωPBE-D3(BJ)": 86.8, "ωB97M-V in C-PCM": 71.0}, {"member": "Ge(SiH₃)(OH)₂–SiH₃", "ωB97M-V": 141.0, "PBE0-D3(BJ)": 136.2, "r²SCAN-D4": 137.0, "LC-ωPBE-D3(BJ)": 151.6, "ωB97M-V in C-PCM": 145.2}, {"member": "Ge(GeH₃)(OH)₂–GeH₃", "ωB97M-V": 131.7, "PBE0-D3(BJ)": 122.7, "r²SCAN-D4": 117.5, "LC-ωPBE-D3(BJ)": 135.7, "ωB97M-V in C-PCM": 135.1}], "agreement": {"margin": 4.0, "all methods": {"on_each_member's_sign": {"agree": 4, "disagree": 0}, "on_each_pair's_order": {"agree": 6, "disagree": 0}}, "PBE0-D3(BJ) against ωB97M-V": {"on_each_member's_sign": {"agree": 4, "disagree": 0}, "on_each_pair's_order": {"agree": 6, "disagree": 0}, "mean_difference": -4.5, "mean_absolute_difference_as_percent_of_the_mean_size": 4.1, "mean_absolute_difference_in_changes_between_members_as_percent_of_their_mean_size": 10.6}, "r²SCAN-D4 against ωB97M-V": {"on_each_member's_sign": {"agree": 4, "disagree": 0}, "on_each_pair's_order": {"agree": 6, "disagree": 0}, "mean_difference": -6.12, "mean_absolute_difference_as_percent_of_the_mean_size": 5.6, "mean_absolute_difference_in_changes_between_members_as_percent_of_their_mean_size": 18.2}, "LC-ωPBE-D3(BJ) against ωB97M-V": {"on_each_member's_sign": {"agree": 4, "disagree": 0}, "on_each_pair's_order": {"agree": 6, "disagree": 0}, "mean_difference": 10.3, "mean_absolute_difference_as_percent_of_the_mean_size": 9.4, "mean_absolute_difference_in_changes_between_members_as_percent_of_their_mean_size": 13.3}, "ωB97M-V in C-PCM against ωB97M-V": {"on_each_member's_sign": {"agree": 4, "disagree": 0}, "on_each_pair's_order": {"agree": 6, "disagree": 0}, "mean_difference": 1.97, "mean_absolute_difference_as_percent_of_the_mean_size": 3.4, "mean_absolute_difference_in_changes_between_members_as_percent_of_their_mean_size": 9.6}}}, {"quantity": "the free energy of the whole reaction with the neutral reagent, between separate molecules with no explicit water at 25 °C, in kJ/mol", "methods_and_checks": ["Each cluster is a free molecule, whose name gives the bond that breaks after a dash, or as atoms 1 and 2 of its SMILES, and one step's rate isn't a film's etch rate. The functionals' values are def2-TZVPD single points by PySCF 2.15.1, in SMD water unless another continuum is named, on B3LYP-D4's structures, which a learned potential proposed, and with B3LYP-D4's vibrations. Any CCSD(T) is Psi4 1.11's DLPNO, with MP2's correction to the basis limit and ωB97M-V's solvation. The separate reactants are the cluster alone, and the etchant with its waters, each at 1 mol/L but for water, which is pure.", "Against eight measured equilibria, ωB97M-V's net reactions are 28 kJ/mol (109%) too favourable for the four in which HF replaces a borate's OH, and 6 (47%) off on average for the rest."], "members": [{"member": "Si(SiH₃)(OH)₂–SiH₃", "ωB97M-V": -82.3, "PBE0-D3(BJ)": -64.5, "r²SCAN-D4": -75.5, "LC-ωPBE-D3(BJ)": -70.8, "CCSD(T)": -77.5, "ωB97M-V in C-PCM": -81.0}, {"member": "Si(GeH₃)(OH)₂–GeH₃", "ωB97M-V": -64.0, "PBE0-D3(BJ)": -51.6, "r²SCAN-D4": -61.6, "LC-ωPBE-D3(BJ)": -57.8, "CCSD(T)": -60.5, "ωB97M-V in C-PCM": -62.5}, {"member": "Ge(SiH₃)(OH)₂–SiH₃", "ωB97M-V": -13.7, "PBE0-D3(BJ)": -1.2, "r²SCAN-D4": -9.4, "LC-ωPBE-D3(BJ)": -7.4, "CCSD(T)": -10.9, "ωB97M-V in C-PCM": -12.5}, {"member": "Ge(GeH₃)(OH)₂–GeH₃", "ωB97M-V": 4.7, "PBE0-D3(BJ)": 14.1, "r²SCAN-D4": 7.5, "LC-ωPBE-D3(BJ)": 5.5, "CCSD(T)": 7.6, "ωB97M-V in C-PCM": 4.6}], "agreement": {"margin": 4.0, "all methods": {"on_each_member's_sign": {"agree": 3, "disagree": 0, "too_close_to_tell": 1}, "on_each_pair's_order": {"agree": 6, "disagree": 0}}, "PBE0-D3(BJ) against ωB97M-V": {"on_each_member's_sign": {"agree": 3, "disagree": 0, "too_close_to_tell": 1}, "on_each_pair's_order": {"agree": 6, "disagree": 0}, "mean_difference": 13.0, "mean_absolute_difference_as_percent_of_the_mean_size": 31.6, "mean_absolute_difference_in_changes_between_members_as_percent_of_their_mean_size": 8.1}, "r²SCAN-D4 against ωB97M-V": {"on_each_member's_sign": {"agree": 4, "disagree": 0}, "on_each_pair's_order": {"agree": 6, "disagree": 0}, "mean_difference": 4.07, "mean_absolute_difference_as_percent_of_the_mean_size": 9.9, "mean_absolute_difference_in_changes_between_members_as_percent_of_their_mean_size": 4.7}, "LC-ωPBE-D3(BJ) against ωB97M-V": {"on_each_member's_sign": {"agree": 4, "disagree": 0}, "on_each_pair's_order": {"agree": 6, "disagree": 0}, "mean_difference": 6.2, "mean_absolute_difference_as_percent_of_the_mean_size": 15.1, "mean_absolute_difference_in_changes_between_members_as_percent_of_their_mean_size": 10.3}, "CCSD(T) against ωB97M-V": {"on_each_member's_sign": {"agree": 4, "disagree": 0}, "on_each_pair's_order": {"agree": 6, "disagree": 0}, "mean_difference": 3.5, "mean_absolute_difference_as_percent_of_the_mean_size": 8.5, "mean_absolute_difference_in_changes_between_members_as_percent_of_their_mean_size": 2.1}, "ωB97M-V in C-PCM against ωB97M-V": {"on_each_member's_sign": {"agree": 4, "disagree": 0}, "on_each_pair's_order": {"agree": 6, "disagree": 0}, "mean_difference": 0.975, "mean_absolute_difference_as_percent_of_the_mean_size": 2.5, "mean_absolute_difference_in_changes_between_members_as_percent_of_their_mean_size": 1.6}}}]}